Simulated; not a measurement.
{"formula": "YBiTe", "space_group": "P4/nmm", "property": "optical response and colour of a metal", "method": {"name": "r²SCAN+rVV10", "program": "dft", "known_error": "In our tests on 21 metals, its reflectance near 633 nm missed the measured one by 4 percentage points in the median, but by 19 to 28 in copper, TiN and AuAl₂, and in an earlier test by 38 in VN."}, "notes": ["The spectrum is that of independent particles, without local fields or spin–orbit coupling. The free electrons' damping isn't calculated, but taken as 0.1 eV. The transitions between bands are smeared by 0.1 eV, and their lifetimes, which would smooth peaks and dips, are left out.", "A reflectance is a flat surface's at normal incidence, and the colour is that of its mirror reflection in daylight. They and ε are means over polarisations. The film is free-standing and has that mean ε, and the sunlight is AM1.5G. The sphere is far smaller than the wavelength, and a value for a range is a mean over photon energy. The dip is the lowest clear local minimum from 390 to 750 nm, and its place is only rough.", "The lowest plasmon is taken as the first energy at which ε₁ rises through zero with an ε₂ under 2, or under 5 if that zero is sharp. The strongest peak of energy loss can lie far higher. Over 8 eV ε₁ often grazes zero, so the plasmon can be many eV wide, and another zero could have counted. Its energy hasn't been tested against measurement."], "values": {"unscreened_plasma_energy_of_free_electrons_eV": 4.61, "least_unscreened_plasma_energy_over_polarisations_eV": 0.9, "polarisation_of_plasmon_and_onset": "across c", "lowest_plasmon_eV": 15.49, "interband_onset_eV": null, "reflectance_percent": {"450 nm": 41, "550 nm": 34, "633 nm": 33, "650 nm": 36}, "permittivity_at_633_nm": {"ε1": 4.7, "ε2": 5.7}, "dip_in_reflectance": {"wavelength_nm": 610, "reflectance_percent": 32}, "interband_ε2": {"0.5 eV": 12, "0.75 eV": 15, "1 eV": 14, "1.25 eV": 7.6, "1.5 eV": 5.8, "2 eV": 5.5, "3 eV": 14, "5 eV": 11}, "colour_CIELAB": {"L*": 65, "a*": 2, "b*": -9, "C*": 9}, "sunlight_absorbed_by_an_opaque_piece_percent": 48, "daylight_through_a_10_nm_film_percent": 48, "width_of_hyperbolic_range_eV": 1.39, "absorption_of_a_small_sphere_in_water_um2_per_um3": {"400 to 700 nm": 16, "700 to 1350 nm": 7.9}, "mean_interband_ε2_from_800_to_2500_nm": 11}, "structure": {"origin_choice": 2, "cell": {"a": 4.36, "c": 9.325}, "sites": [["Y", "2c", 0.25, 0.25, 0.2846], ["Bi", "2a", 0.75, 0.25, 0], ["Te", "2c", 0.25, 0.25, 0.6248]], "relaxed_in": "r²SCAN+rVV10", "starting_structure": "a calculated one from the Alexandria database"}, "ground_state": {"method": "r²SCAN+rVV10", "program": "dft", "energy_above_hull_meV_per_atom": 0, "magnetic_order": "none"}, "notes_on_the_results": {"notes": ["The free electrons' plasma energy is 4.61 eV (5.6 across c and 0.9 along c). The plasmon is given for light polarised across c, where the crystal conducts best. That polarisation's ε₁ first rises through zero at 1.95 eV, but with an ε₂ of 5.6 that is too damped to count as a plasmon. The lowest zero that is sharp, or has little loss, is the plasmon at 15.49 eV.", "Up to 8 eV, the mean ε₂ of the transitions between bands has local peaks of 19 at 0.9 eV and 15 at 3.2 eV. For light polarised across c, the ε₂ of the transitions between bands is already over 1 at 0.3 eV, the lowest energy that is looked at, so no onset is given. A clear window, in which it stays under 1 just above the plasmon, is looked for only where the plasmon lies under 5 eV.", "At 633 nm, depending on the polarisation, it reflects 32% across c and 36% along c, a contrast of 3 points by the unrounded values.", "Between 0.5 and 5 eV, a small sphere of it in water absorbs with its most prominent peak at 1.76 eV, where its cross-section for each volume is 26 μm² per μm³ and ε is −3.5 + 5.2i for the polarisation that absorbs most. By 5 eV that cross-section has risen further, to 47. The sphere's plasmon needs ε₁ near −3.5 and a small ε₂.", "From 0.3 eV, the lowest energy that is looked at, to 1.69 eV the crystal is hyperbolic: ε₁ is negative for one polarisation and positive for another, and in both larger in size than ε₂. The loss matters least at 0.41 eV, where ε is −201 + 61i across c and 13 + 2.1i along c. Its upper end is set by the negative ε₁, and just beyond it ε is −5.0 + 5.1i across c."]}, "run_times": {"this_property": ["r²SCAN+rVV10 single point with independent-particle optics (6 atoms, 384 k-points, 192-point k-mesh for the optics, 103 bands, k·p interpolation between the k-points): 64 s on 4 vCPUs (AMD EPYC)."]}}